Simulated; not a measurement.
{"material": "amorphous HfZnO₃ on GaN", "family": "amorphous insulators on GaN and silicon carbide", "design": {"channel": "GaN", "host": "Zn", "guest": "Hf", "share": 0.5, "nitrogen": 0}, "what": "one cell of amorphous HfZnO₃", "formula": "Hf23Zn23O69", "method": "Quenched from the melt with the learned potential PET-MAD, which also gave the vibrations, and relaxed with its cell in r²SCAN (our DFT code). The gap with vibrations is from one snapshot, so its difference from the gap at rest is noisy. A gap is at Γ. It passes over one filled level for every 20 anions, and up to as many empty ones that are spread over fewer than ten atoms. The optical permittivity is from r²SCAN in VASP.", "check_against_measurements": {"summary": "Barriers for holes were compared with 18 photoemission values from three groups, mostly of simple oxides on GaN. A change of insulator within one group's values was 0.63 eV off, against 1.03 eV for predicting no change, but among the metal oxides alone it was hardly better than predicting no change. Barriers for electrons failed the same check (1.6 eV off, no better than no change), and oxynitrides, the interface's own dipole and the other properties are unchecked.", "properties": {"barrier for holes": {"bar": "missed, with an error in a change of 0.63 eV, where 0.5 was allowed and predicting no change gives 1.03", "least_change_taken_as_resolved": "0.65 eV"}}, "failed": {"barrier for electrons": "an error in a change of 1.63 eV, against a bar of 0.50 and 1.60 for predicting no change"}}, "known_limit": "Against 12 measured cases on GaN and SiC, ten of this method's conduction edges were within about 0.8 eV, as often high as low. MgO's was about 3 eV too low, and that of an oxide of Al and Ti 1.5 eV too high. So a change in the barrier for electrons between insulators was no better than predicting none.", "caveats": ["By our own rule, a cell is partly crystallised if its cations' strongest Bragg peak is over half a perfect crystal's. Glassy ones have 0.15 to 0.4 of it, and some lie between.", "The hybrid's gaps of these glasses can miss those of real films by about 2 eV either way. Silica's is 9.9 eV against a measured 8.9 (Afanas'ev and Stesmans, 2000), and MgO's barriers on GaN are 2.3 eV for holes and 0.1 for electrons, against a measured 1.2 and 2.8 (Supardan and colleagues, 2019)."], "quench_ps": 15.0, "partly_crystallised": false, "density_g_cm3": 7.761, "optical_permittivity_zz": 4.04, "gap_ev": {"r2scan": 3.369, "hse06": 4.54, "dielectric_dependent_pbe0": 5.253, "dielectric_dependent_pbe0_with_vibrations": 4.939}, "cations": {"Hf": {"anions_around": 6.217, "median_bond_angstrom": 2.107}, "Zn": {"anions_around": 4.13, "median_bond_angstrom": 1.984}}, "largest_force_left_ev_angstrom": 0.036, "structure_from_learned_potential": {"lattice_angstrom": [[11.285, 0.0, 0.0], [0.0, 11.285, 0.0], [0.0, 0.0, 11.285]], "sites_fractional": [["O", 0.6434, 0.7456, 0.1026], ["O", 0.9138, 0.233, 0.8911], ["O", 0.7598, 0.9105, 0.6067], ["O", 0.0917, 0.9543, 0.2772], ["Hf", 0.0185, 0.8878, 0.1353], ["Hf", 0.3789, 0.9043, 0.4542], ["Hf", 0.6089, 0.1123, 0.93], ["Hf", 0.0941, 0.2308, 0.7242], ["O", 0.0068, 0.4792, 0.2966], ["Zn", 0.4178, 0.7817, 0.1999], ["O", 0.6566, 0.6716, 0.5933], ["Zn", 0.9731, 0.4995, 0.7115], ["Zn", 0.7732, 0.3238, 0.8616], ["O", 0.7155, 0.6777, 0.8675], ["Hf", 0.5036, 0.3926, 0.6272], ["Zn", 0.1859, 0.3898, 0.9365], ["Hf", 0.4767, 0.7138, 0.6635], ["O", 0.1832, 0.3372, 0.5894], ["O", 0.7527, 0.0597, 0.0351], ["Hf", 0.2789, 0.2293, 0.4885], ["O", 0.0601, 0.0591, 0.8146], ["Hf", 0.8326, 0.4438, 0.2732], ["O", 0.8471, 0.8692, 0.1798], ["Hf", 0.737, 0.5504, 0.7134], ["O", 0.3623, 0.0778, 0.3792], ["O", 0.3385, 0.3814, 0.3831], ["Hf", 0.2025, 0.9353, 0.6953], ["Zn", 0.8424, 0.607, 0.9639], ["O", 0.1562, 0.8717, 0.0197], ["O", 0.3593, 0.3965, 0.0257], ["O", 0.9456, 0.2167, 0.6316], ["O", 0.8363, 0.478, 0.8438], ["O", 0.6721, 0.3555, 0.6851], ["Hf", 0.6153, 0.0119, 0.6703], ["O", 0.0019, 0.0497, 0.0464], ["O", 0.6976, 0.8136, 0.3642], ["O", 0.5803, 0.8356, 0.7529], ["O", 0.0801, 0.3932, 0.0674], ["O", 0.2378, 0.1238, 0.6531], ["Zn", 0.997, 0.7412, 0.588], ["Zn", 0.6541, 0.2999, 0.1238], ["Zn", 0.7755, 0.8161, 0.7499], ["O", 0.0315, 0.7214, 0.2117], ["Zn", 0.3562, 0.1783, 0.7806], ["O", 0.5873, 0.9241, 0.9743], ["O", 0.2137, 0.9332, 0.5068], ["O", 0.462, 0.7187, 0.4727], ["O", 0.4578, 0.116, 0.0199], ["Zn", 0.2166, 0.0781, 0.2742], ["O", 0.5541, 0.4821, 0.4615], ["Zn", 0.4051, 0.9586, 0.9982], ["Hf", 0.5623, 0.7495, 0.9337], ["Zn", 0.3683, 0.531, 0.131], ["O", 0.455, 0.6076, 0.2602], ["O", 0.3891, 0.7915, 0.0291], ["O", 0.4079, 0.6924, 0.8338], ["O", 0.5117, 0.2471, 0.2163], ["O", 0.0339, 0.9191, 0.6273], ["Zn", 0.6189, 0.5872, 0.1477], ["Hf", 0.6337, 0.6561, 0.4244], ["O", 0.8447, 0.4617, 0.5961], ["Zn", 0.1476, 0.7622, 0.3386], ["O", 0.2133, 0.222, 0.8813], ["Hf", 0.7995, 0.2816, 0.5683], ["O", 0.5459, 0.9625, 0.5074], ["O", 0.2913, 0.9841, 0.8587], ["O", 0.2246, 0.6149, 0.0904], ["O", 0.8844, 0.0493, 0.4046], ["Zn", 0.5179, 0.3662, 0.3346], ["O", 0.5173, 0.5758, 0.0056], ["O", 0.1609, 0.7814, 0.7876], ["O", 0.3699, 0.5408, 0.6051], ["Zn", 0.0688, 0.5175, 0.4448], ["Hf", 0.4221, 0.4961, 0.8773], ["O", 0.2058, 0.6068, 0.3858], ["O", 0.9923, 0.8025, 0.4289], ["Hf", 0.3634, 0.5559, 0.4199], ["O", 0.4125, 0.3498, 0.7759], ["O", 0.7354, 0.0716, 0.7988], ["O", 0.553, 0.5426, 0.7475], ["O", 0.4453, 0.2492, 0.5539], ["Hf", 0.1697, 0.0635, 0.9645], ["Hf", 0.6786, 0.9224, 0.1424], ["Zn", 0.3728, 0.2416, 0.0979], ["Hf", 0.7248, 0.9732, 0.4436], ["Hf", 0.0431, 0.9867, 0.4583], ["Hf", 0.0514, 0.5609, 0.1254], ["O", 0.8324, 0.2827, 0.1654], ["O", 0.0193, 0.6515, 0.9688], ["O", 0.8644, 0.534, 0.1165], ["Zn", 0.211, 0.494, 0.6811], ["Hf", 0.8874, 0.0499, 0.9001], ["O", 0.5072, 0.1016, 0.7776], ["O", 0.1334, 0.1446, 0.4169], ["Zn", 0.873, 0.7477, 0.3111], ["O", 0.8881, 0.6797, 0.7087], ["O", 0.695, 0.1322, 0.5543], ["O", 0.0812, 0.582, 0.5982], ["O", 0.3048, 0.8251, 0.3158], ["O", 0.8051, 0.3103, 0.3955], ["Hf", 0.2407, 0.7212, 0.9407], ["Zn", 0.8245, 0.1646, 0.2893], ["O", 0.6504, 0.444, 0.2231], ["O", 0.6394, 0.2865, 0.9559], ["O", 0.2511, 0.5424, 0.8594], ["Zn", 0.952, 0.2908, 0.0449], ["O", 0.8829, 0.8753, 0.8776], ["O", 0.684, 0.0577, 0.2807], ["Zn", 0.5042, 0.0866, 0.278], ["Zn", 0.9981, 0.7601, 0.8348], ["O", 0.0839, 0.3969, 0.7866], ["O", 0.7883, 0.5986, 0.3565], ["O", 0.5108, 0.9262, 0.214], ["O", 0.3621, 0.8494, 0.6384], ["O", 0.2392, 0.1308, 0.1176]]}, "structure_after_r2scan": {"lattice_angstrom": [[11.484, -0.13, -0.042], [-0.13, 11.046, 0.265], [-0.042, 0.265, 11.331]], "sites_fractional": [["O", 0.6435, 0.7462, 0.1025], ["O", 0.926, 0.2363, 0.9038], ["O", 0.7567, 0.9143, 0.6135], ["O", 0.0916, 0.9503, 0.2673], ["Hf", 0.0152, 0.884, 0.1287], ["Hf", 0.3794, 0.9024, 0.4499], ["Hf", 0.6138, 0.1198, 0.9254], ["Hf", 0.0922, 0.2344, 0.7124], ["O", 0.007, 0.4713, 0.301], ["Zn", 0.41, 0.7845, 0.1962], ["O", 0.6596, 0.6729, 0.5975], ["Zn", 0.9694, 0.5065, 0.7122], ["Zn", 0.7987, 0.3352, 0.9122], ["O", 0.7132, 0.6815, 0.8687], ["Hf", 0.4951, 0.3931, 0.6321], ["Zn", 0.1728, 0.3867, 0.9329], ["Hf", 0.4792, 0.7144, 0.6646], ["O", 0.1595, 0.3384, 0.5543], ["O", 0.7559, 0.0604, 0.0299], ["Hf", 0.2738, 0.2314, 0.477], ["O", 0.0532, 0.0618, 0.8103], ["Hf", 0.8352, 0.4467, 0.2745], ["O", 0.8471, 0.8683, 0.1774], ["Hf", 0.7303, 0.5458, 0.7205], ["O", 0.3633, 0.0794, 0.3741], ["O", 0.3434, 0.383, 0.3766], ["Hf", 0.2057, 0.9339, 0.6839], ["Zn", 0.8468, 0.6186, 0.9642], ["O", 0.1502, 0.8728, 0.0123], ["O", 0.3539, 0.3948, 0.0297], ["O", 0.9343, 0.2215, 0.6429], ["O", 0.8414, 0.487, 0.8487], ["O", 0.6611, 0.3614, 0.6812], ["Hf", 0.6123, 0.0152, 0.6703], ["O", 0.0049, 0.0592, 0.0463], ["O", 0.7009, 0.8171, 0.3666], ["O", 0.5754, 0.8383, 0.7542], ["O", 0.081, 0.382, 0.0728], ["O", 0.2292, 0.1282, 0.6447], ["Zn", 0.9955, 0.7385, 0.5841], ["Zn", 0.6555, 0.2933, 0.1346], ["Zn", 0.7822, 0.8175, 0.7553], ["O", 0.0316, 0.7159, 0.2089], ["Zn", 0.3551, 0.1746, 0.7741], ["O", 0.586, 0.9286, 0.9745], ["O", 0.2159, 0.9327, 0.4992], ["O", 0.4685, 0.7193, 0.4714], ["O", 0.4673, 0.12, 0.0161], ["Zn", 0.2207, 0.0729, 0.2646], ["O", 0.5476, 0.4828, 0.464], ["Zn", 0.4059, 0.9649, 0.9831], ["Hf", 0.5613, 0.7519, 0.9337], ["Zn", 0.3635, 0.5234, 0.136], ["O", 0.4524, 0.6058, 0.2569], ["O", 0.3848, 0.7948, 0.0253], ["O", 0.4078, 0.6911, 0.8339], ["O", 0.5085, 0.2486, 0.2177], ["O", 0.0387, 0.9192, 0.62], ["Zn", 0.6104, 0.585, 0.1521], ["Hf", 0.6373, 0.6555, 0.4306], ["O", 0.8383, 0.4697, 0.6034], ["Zn", 0.1436, 0.7501, 0.3378], ["O", 0.2086, 0.2255, 0.8693], ["Hf", 0.7923, 0.2886, 0.577], ["O", 0.5452, 0.9598, 0.509], ["O", 0.291, 0.9923, 0.8479], ["O", 0.2248, 0.6119, 0.0975], ["O", 0.8859, 0.0453, 0.4104], ["Zn", 0.5168, 0.3705, 0.3322], ["O", 0.5159, 0.5744, 0.0076], ["O", 0.1637, 0.7807, 0.7853], ["O", 0.3646, 0.5419, 0.6056], ["Zn", 0.0863, 0.4783, 0.4566], ["Hf", 0.4179, 0.4955, 0.8823], ["O", 0.2039, 0.5924, 0.386], ["O", 0.994, 0.7985, 0.4229], ["Hf", 0.3636, 0.5625, 0.4177], ["O", 0.4097, 0.3488, 0.7842], ["O", 0.7359, 0.0763, 0.7946], ["O", 0.5479, 0.5438, 0.7504], ["O", 0.4278, 0.2486, 0.5658], ["Hf", 0.167, 0.0632, 0.9549], ["Hf", 0.68, 0.9225, 0.1449], ["Zn", 0.3785, 0.2359, 0.0943], ["Hf", 0.7224, 0.9748, 0.4475], ["Hf", 0.0461, 0.9821, 0.4461], ["Hf", 0.0544, 0.5509, 0.1293], ["O", 0.8363, 0.2831, 0.1698], ["O", 0.0328, 0.6497, 0.9683], ["O", 0.8702, 0.5385, 0.1161], ["Zn", 0.2086, 0.524, 0.6889], ["Hf", 0.8854, 0.0551, 0.8927], ["O", 0.5105, 0.1055, 0.7757], ["O", 0.1364, 0.1434, 0.3982], ["Zn", 0.8746, 0.7447, 0.3096], ["O", 0.8917, 0.6858, 0.7128], ["O", 0.6893, 0.1371, 0.5492], ["O", 0.08, 0.5856, 0.5943], ["O", 0.3031, 0.8144, 0.319], ["O", 0.8075, 0.3136, 0.4044], ["Hf", 0.2361, 0.7199, 0.9437], ["Zn", 0.827, 0.1693, 0.3017], ["O", 0.6534, 0.4401, 0.2286], ["O", 0.6487, 0.2933, 0.9653], ["O", 0.2482, 0.5428, 0.8651], ["Zn", 0.9718, 0.2484, 0.0718], ["O", 0.8899, 0.8732, 0.8911], ["O", 0.6863, 0.0611, 0.28], ["Zn", 0.5075, 0.0832, 0.277], ["Zn", 0.0026, 0.7647, 0.8321], ["O", 0.09, 0.4023, 0.7706], ["O", 0.7847, 0.5972, 0.3572], ["O", 0.515, 0.9211, 0.2201], ["O", 0.3609, 0.8467, 0.6331], ["O", 0.2464, 0.1196, 0.1049]]}, "run_times": ["r²SCAN and HSE06 on the channel's crystal in our DFT code (4 atoms): 11 s on 16 vCPUs (Intel Xeon).", "melt, quench and vibrations of the glass with PET-MAD, 6 runs (115 atoms): 2,592 to 3,859 s each on 4 vCPUs (AMD EPYC).", "r²SCAN relaxation of the glass in our DFT code, 6 runs (115 atoms): 152 to 586 s each on 16 vCPUs (AMD EPYC, Intel Xeon).", "levels of the glass in our DFT code, once with HSE06 and twice with dielectric-dependent PBE0, 6 runs (115 atoms): 566 to 1,072 s each on 16 vCPUs (AMD EPYC, Intel Xeon).", "melt and quench of the insulator on the channel with PET-MAD, 10 runs (297 atoms): 714 to 2,907 s each on 16 vCPUs (AMD EPYC, Intel Xeon).", "r²SCAN relaxation of the stack in our DFT code, 10 runs (387 atoms): 479 to 3,977 s each on 16 vCPUs (AMD EPYC, Intel Xeon)."]}